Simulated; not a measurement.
{"formula": "Al7BN8", "space_group": "Cm", "property": "a dopant's or impurity's charge states, levels and formation energy", "of": {"defect": "Na on B's site"}, "series": ["Guests on B's site in Al7BN8 (Cm)", "Na on B's site in different crystals"], "results": {"r²SCAN": {"method": {"name": "r²SCAN supercell at one k-point, searched from several starting structures in PBEsol, corrected for its size, and set against HSE06's band edges, with the energies of the states that are stable or nearly so from a larger supercell of 240 atoms", "program": "VASP 6.6.1 for the supercells and the alignment of the band edges, and our DFT code for the host's permittivities, gap in HSE06 and competing phases, with our own scripts for the search, the relaxations and the size correction", "known_error": "As it's run here, against 16 measured levels of s and p elements on a site (12 in Si or Ge), this method was 0.09 eV off on average, or 7% of the gap (34% at worst), where guessing mid-gap is 31% off. That passed our mark. It gave no value for 2 more. The tests of the method as it's run here weren't blind: the calculation, and our rules for which values count, were refined after results on those cases had been seen, though nothing was fitted to them. Localised holes have come out as much as 0.8 eV too deep, which for Zn in Ga₂O₃ was 108% of the measured depth. Formation energies were checked only for 8 interstitial 3d metals in Si, and were 0.43 eV (16%) from measured ones on average, and mostly too low.", "formation_energies": "They are VASP's, all lowered by 0.04 eV, which is our DFT code's difference from it on single points at a charge of −2, each with its own elements. That is because VASP's PAW files here are lighter."}, "values": {"host_band_gap_in_HSE06_eV": 5.08, "stable_charges": [-1, -2], "further_charges_may_be_stable": true, "transition_levels": [{"charges": "-1/-2", "rests_on": "the carrier's orbital in the distorted cell without it, which avoids self-interaction", "above_valence_band_eV": 1.72, "below_conduction_band_eV": 3.37, "kind": "hole localised at the defect"}], "formation_energy_with_fermi_level_at_valence_band_top_eV": {"-1": 3.21, "-2": 4.93}, "formation_energy_with_fermi_level_in_mid_gap_eV": -0.16, "growth_for_these_energies": {"favours_the_defect": "most", "chemical_potentials_from_elements_at_0_K_eV": {"Na": -0.03, "B": -1.72}, "in_equilibrium_with": ["the phases into which the crystal would decompose, in its place", "N₂ gas at 1000 K and 1 bar", "solid Na₃BN₂ from the Materials Project", "solid BN from the Materials Project"]}, "unpaired_electrons": {"-1": 1, "-2": 0}, "capture_of_a_carrier": {"charge_before": -1, "captures": "electron", "zero_phonon_line_eV": 3.37, "relaxation_energy_eV": 0.73, "mean_phonon_energy_meV": 84, "huang_rhys_factor": 8.7, "classical_barrier_to_nonradiative_capture_eV": 2.39, "emission_peak_if_radiative_eV": 2.64, "emission_width_at_300_K_eV": 0.6}}, "bader_charges": {"method": "Bader's partition of r²SCAN's density in our DFT code, on VASP's structures and spins, in units of e. They are usually much smaller than formal charges.", "by_the_cell's_charge": {"+1": {"guest": 0.82, "atom_that_it_replaces": 2.16, "nearest_neighbours": [{"element": "N", "count": 4, "mean_charge": -2.02, "in_the_perfect_crystal": -2.41}]}, "−2": {"guest": 0.82, "atom_that_it_replaces": 2.16, "nearest_neighbours": [{"element": "N", "count": 4, "mean_charge": -2.45, "in_the_perfect_crystal": -2.41}]}}}, "second_code": {"method": "Our DFT code repeated the stable states in r²SCAN as single points on VASP's structures and spins, with its own PAW files and its own energies of the elements. It then searched each for a lower electronic state, with the spin free and the atoms held. The structures, the band edges, any change in a larger supercell and any hydrogen-like estimate are taken from the first calculation, so those aren't checked. For a localised carrier only the closed shell at its structure was repeated, since its energy is taken from that.", "levels_above_valence_band": {"(−1/−2)": {"VASP_eV": 1.72, "dft_eV": 1.68, "difference_as_percent_of_the_gap": -0.7}}, "formation_energy_from_the_elements_in_mid_gap": {"VASP_eV": 1.57, "dft_eV": 1.53, "difference_as_percent": -2.4}, "search_by_charge": {"+1": "It found no state more than 0.05 eV lower.", "−2": "It found no state more than 0.05 eV lower."}}}, "HSE06": {"method": {"name": "HSE06 supercell at one k-point, with the atoms relaxed from where r²SCAN left them after a search in PBEsol, and corrected for its size, with r²SCAN's changes of energy in a larger supercell of 240 atoms", "program": "Our DFT code, after the semilocal runs in VASP 6.6.1, with our own scripts for the search, the relaxations and the size correction", "known_error": "As it's run here, against 18 measured levels of s and p elements on a site (13 in Si or Ge), this method was 0.08 eV off on average, or 9% of the gap (36% at worst), and mostly too high, where guessing mid-gap is 32% off. That passed our mark. The tests of the method as it's run here weren't blind: the calculation, and our rules for which values count, were refined after results on those cases had been seen, though nothing was fitted to them. It usually binds a localised hole less deeply than the study in r²SCAN does."}, "values": {"host_band_gap_eV": 5.04, "stable_charges": [1, 0, -1, -2], "transition_levels": [{"charges": "+1/0", "above_valence_band_eV": 0.53, "below_conduction_band_eV": 4.51}, {"charges": "0/-1", "above_valence_band_eV": 0.84, "below_conduction_band_eV": 4.21}, {"charges": "-1/-2", "above_valence_band_eV": 1.28, "below_conduction_band_eV": 3.77}], "capture_of_a_carrier": {"charge_before": -1, "captures": "electron", "zero_phonon_line_eV": 3.77, "relaxation_energy_eV": 0.81, "mean_phonon_energy_meV": 82, "huang_rhys_factor": 9.8, "classical_barrier_to_nonradiative_capture_eV": 2.72, "emission_peak_if_radiative_eV": 2.96, "emission_width_at_300_K_eV": 0.63}}}, "DD-RSH-CAM": {"method": {"name": "DD-RSH-CAM supercell at one k-point, with the atoms relaxed from where r²SCAN left them after a search in PBEsol, and corrected for its size, with r²SCAN's changes of energy in a larger supercell of 240 atoms", "program": "Our DFT code, after the semilocal runs in VASP 6.6.1, with our own scripts for the search, the relaxations and the size correction", "known_error": "As it's run here, against 16 measured levels of s and p elements on a site (13 in Si or Ge), this method was 0.10 eV off on average, or 10% of the gap (42% at worst), and mostly too high, where guessing mid-gap is 31% off. That passed our mark. It gave no value for 2 more. The tests of the method as it's run here weren't blind: the calculation, and our rules for which values count, were refined after results on those cases had been seen, though nothing was fitted to them. Localised holes have come out over 1 eV too deep, which for Li in MgO is over 150% of the measured depth."}, "values": {"host_band_gap_eV": 5.89, "stable_charges": [1, 0, -1, -2], "transition_levels": [{"charges": "+1/0", "above_valence_band_eV": 1.18, "below_conduction_band_eV": 4.71}, {"charges": "0/-1", "below_conduction_band_eV": 4.41}, {"charges": "-1/-2", "above_valence_band_eV": 1.92, "below_conduction_band_eV": 3.97}], "capture_of_a_carrier": {"charge_before": -1, "captures": "electron", "zero_phonon_line_eV": 3.97, "relaxation_energy_eV": 0.88, "mean_phonon_energy_meV": 83, "huang_rhys_factor": 10.6, "classical_barrier_to_nonradiative_capture_eV": 2.74, "emission_peak_if_radiative_eV": 3.1, "emission_width_at_300_K_eV": 0.66}}}}, "formation_energy_from_the_elements_in_mid_gap": {"about": "The guest comes from its element at 0 K, and any atom that it replaces returns to its own, so no compound limits their chemical potentials. The Fermi level is in the middle of HSE06's gap, and each method has its own lowest charge there. The elements have r²SCAN's structures and magnetic orders in each method, but for weak moments and moves worth under 0.05 eV, and any change that r²SCAN found in a larger supercell is added in each. Unless it's noted otherwise, the r²SCAN and rev-vdW-DF2 values are VASP's, shifted by our DFT code's difference from it on single points in r²SCAN. The HSE06 value comes from the same code and supercells as its levels, with no dispersion forces. The rev-vdW-DF2 value comes from single points in VASP on r²SCAN's structures and spins, at each charge within 0.5 eV of the lowest in r²SCAN. HSE06's and rev-vdW-DF2's formation energies haven't been checked against measurements.", "r²SCAN": {"program": "VASP, shifted towards our DFT code", "charge": -2, "energy_eV": 1.53}, "HSE06": {"program": "our DFT code", "charge": -2, "energy_eV": 1.59, "by_charge_with_fermi_level_at_valence_band_top_eV": {"+1": 3.99, "0": 4.52, "−1": 5.36, "−2": 6.63}}, "rev-vdW-DF2": {"program": "VASP, shifted towards our DFT code", "charge": -2, "energy_eV": 1.83}, "agreement": {"on_the_sign": "they agree", "spread_eV": 0.3, "spread_as_percent_of_the_mean_size": 18}}, "explaining_quantities": {"about": "These are for the first supercell, and the charges that came out stable, except those whose energy is only an estimate. Each functional relaxes from the last one's structure, and stops once it's predicted to gain under 8 meV more (16 in r²SCAN, after its first step), so distances may be a few hundredths of an Å off its own minimum, or still the last one's. One k-point can split bonds that should be equal, by as much as 6% for a soft centre in a narrow gap, and so a splitting of that size doesn't show a real distortion. A guest's move off its site may be false too. Orbitals are Kohn–Sham ones at the supercell's one k-point, which misses the band edges, and count from that functional's own valence-band top with no correction for the cell's charge, so they aren't transition levels. The nearest atoms needn't all be bonded.", "host_band_edges_on_r²SCAN's_structure_with_the_mean_potentials_aligned": {"r²SCAN": {"valence_band_top_eV": 0.0, "conduction_band_bottom_eV": 4.35}, "HSE06": {"valence_band_top_eV": -0.65, "conduction_band_bottom_eV": 4.43}}, "host_static_permittivity_in_r²SCAN_principal_values": [8.9, 9.5, 9.6], "r²SCAN": {"moments_and_shares": "within VASP's atomic spheres", "nearest_atoms_of_the_replaced_atom_Å": {"N": [1.63, 1.68, 1.71, 1.71]}, "by_charge": {"+1": {"is_settled": false, "nearest_atoms_Å": {"N": [2.24, 2.24, 2.24, 2.27]}, "guest_off_its_site_Å": 0.19, "largest_move_of_a_host_atom_Å": 0.61, "the_cell's_moment_μB": 3, "moment_on_the_guest_μB": 0.01, "highest_filled_orbital": {"eV": -0.15, "percent_on_the_guest": 4}, "lowest_empty_orbital": {"eV": 0.39, "percent_on_the_guest": 2}}, "-1": {"nearest_atoms_Å": {"N": [2.21, 2.22, 2.22, 2.27]}, "guest_off_its_site_Å": 0.14, "largest_move_of_a_host_atom_Å": 0.58, "percent_of_the_trapped_carrier_on_the_guest": 2}, "-2": {"nearest_atoms_Å": {"N": [2.23, 2.24, 2.24, 2.24]}, "guest_off_its_site_Å": 0.16, "largest_move_of_a_host_atom_Å": 0.59, "the_cell's_moment_μB": 0, "highest_filled_orbital": {"eV": 0.57, "percent_on_the_guest": 1}, "lowest_empty_orbital": {"eV": 5.18, "percent_on_the_guest": 0}}}}, "HSE06": {"moments_and_shares": "Hirshfeld's and Voronoi's, in our DFT code", "nearest_atoms_of_the_replaced_atom_Å": {"N": [1.63, 1.68, 1.71, 1.71]}, "by_charge": {"+1": {"nearest_atoms_Å": {"N": [2.25, 2.26, 2.26, 2.26, 2.77]}, "guest_off_its_site_Å": 0.22, "largest_move_of_a_host_atom_Å": 0.64, "the_cell's_moment_μB": 3, "moment_on_the_guest_μB": 0.07, "highest_filled_orbital": {"eV": -0.04, "percent_on_the_guest": 6}, "lowest_empty_orbital": {"eV": 1.21, "percent_on_the_guest": 5}}, "0": {"nearest_atoms_Å": {"N": [2.21, 2.22, 2.27, 2.3]}, "guest_off_its_site_Å": 0.16, "largest_move_of_a_host_atom_Å": 0.6, "the_cell's_moment_μB": 2, "moment_on_the_guest_μB": 0.05, "highest_filled_orbital": {"eV": 0.27, "percent_on_the_guest": 4}, "lowest_empty_orbital": {"eV": 1.17, "percent_on_the_guest": 5}}, "-1": {"nearest_atoms_Å": {"N": [2.22, 2.23, 2.23, 2.3]}, "guest_off_its_site_Å": 0.15, "largest_move_of_a_host_atom_Å": 0.59, "the_cell's_moment_μB": 1, "moment_on_the_guest_μB": 0.02, "highest_filled_orbital": {"eV": 0.26, "percent_on_the_guest": 3}, "lowest_empty_orbital": {"eV": 1.6, "percent_on_the_guest": 4}}, "-2": {"nearest_atoms_Å": {"N": [2.24, 2.24, 2.26, 2.25]}, "guest_off_its_site_Å": 0.15, "largest_move_of_a_host_atom_Å": 0.61, "the_cell's_moment_μB": 0, "highest_filled_orbital": {"eV": 0.52, "percent_on_the_guest": 3}, "lowest_empty_orbital": {"eV": 5.87, "percent_on_the_guest": 0}}}}, "DD-RSH-CAM": {"moments_and_shares": "Hirshfeld's and Voronoi's, in our DFT code", "nearest_atoms_of_the_replaced_atom_Å": {"N": [1.63, 1.68, 1.71, 1.71]}, "by_charge": {"+1": {"nearest_atoms_Å": {"N": [2.24, 2.26, 2.26, 2.27, 2.76]}, "guest_off_its_site_Å": 0.22, "largest_move_of_a_host_atom_Å": 0.64, "the_cell's_moment_μB": 3, "moment_on_the_guest_μB": 0.08, "highest_filled_orbital": {"eV": 0.05, "percent_on_the_guest": 6}, "lowest_empty_orbital": {"eV": 2.39, "percent_on_the_guest": 6}}, "0": {"nearest_atoms_Å": {"N": [2.21, 2.21, 2.28, 2.32]}, "guest_off_its_site_Å": 0.16, "largest_move_of_a_host_atom_Å": 0.61, "the_cell's_moment_μB": 2, "moment_on_the_guest_μB": 0.05, "highest_filled_orbital": {"eV": 0.26, "percent_on_the_guest": 4}, "lowest_empty_orbital": {"eV": 2.39, "percent_on_the_guest": 7}}, "-1": {"nearest_atoms_Å": {"N": [2.22, 2.23, 2.23, 2.32]}, "guest_off_its_site_Å": 0.17, "largest_move_of_a_host_atom_Å": 0.59, "the_cell's_moment_μB": 1, "moment_on_the_guest_μB": 0.02, "highest_filled_orbital": {"eV": 0.28, "percent_on_the_guest": 3}, "lowest_empty_orbital": {"eV": 2.85, "percent_on_the_guest": 5}}, "-2": {"nearest_atoms_Å": {"N": [2.24, 2.25, 2.26, 2.26]}, "guest_off_its_site_Å": 0.14, "largest_move_of_a_host_atom_Å": 0.61, "the_cell's_moment_μB": 0, "highest_filled_orbital": {"eV": 0.54, "percent_on_the_guest": 3}, "lowest_empty_orbital": {"eV": 6.79, "percent_on_the_guest": 0}}}}}, "structure": {"host": {"relaxed_in": "r²SCAN", "relaxed_by": "our DFT code", "cell": {"a": 9.766, "b": 6.092, "c": 7.183, "beta": 132.7}, "sites": [["Al", "2a", 0, 0, 0], ["Al", "2a", 0.0951, 0, 0.6771], ["Al", "2a", 0.5158, 0, 0.004], ["Al", "4b", 0.2637, 0.2519, 0.5113], ["Al", "4b", 0.3422, 0.2447, 0.1726], ["B", "2a", 0.5887, 0, 0.6741], ["N", "2a", 0.3234, 0, 0.0039], ["N", "2a", 0.4203, 0, 0.671], ["N", "2a", 0.7938, 0, 0.9766], ["N", "2a", 0.9055, 0, 0.6749], ["N", "4b", 0.0727, 0.2707, 0.5221], ["N", "4b", 0.1504, 0.2458, 0.1743]], "starting_structure": "an ordered model of a disordered alloy, made by putting other elements into a structure from the Materials Project or the Crystallography Open Database and relaxing it with the learned potential PET-OMat"}, "defect_in_r²SCAN": {"supercell_vectors_Å": [[9.766, 0.0, 0.005], [4.883, -9.137, 0.003], [-0.018, 0.0, -10.558]], "the_16_nearest_atoms_from_the_guest_by_charge_Å": {"+1, not settled": [["N", 0.48, 0.0, 2.18], ["N", 0.58, -1.9, -1.03], ["N", 0.59, 1.9, -1.04], ["N", -2.27, 0.0, 0.03], ["N", 2.8, 0.0, 0.05], ["Al", 2.33, 0.0, 1.85], ["Al", 2.43, -1.59, -0.86], ["Al", 2.44, 1.58, -0.86], ["Al", -0.16, 1.56, -2.71], ["Al", -0.16, -1.57, -2.71], ["Al", -2.59, 0.0, 1.85], ["Al", -0.15, 3.18, 0.07], ["Al", -0.15, -3.19, 0.07], ["Al", -2.66, 1.58, -0.84], ["Al", -2.66, -1.58, -0.84], ["Al", -0.16, 1.62, 2.8]], "-1": [["N", 0.49, 0.0, 2.15], ["N", 0.6, 1.88, -1.03], ["N", 0.6, -1.88, -1.02], ["N", -2.27, 0.0, 0.03], ["N", 2.84, 0.0, 0.06], ["Al", 2.29, 0.0, 1.86], ["Al", 2.39, 1.58, -0.86], ["Al", 2.39, -1.58, -0.86], ["Al", -0.09, 1.57, -2.67], ["Al", -0.09, -1.58, -2.66], ["Al", -2.52, 0.0, 1.88], ["Al", -0.08, 3.15, 0.04], ["Al", -0.08, -3.15, 0.04], ["Al", -2.61, 1.6, -0.85], ["Al", -2.61, -1.61, -0.85], ["Al", -0.09, 1.58, 2.78]], "-2": [["N", 0.52, 0.0, 2.17], ["N", -2.24, 0.0, 0.01], ["N", 0.61, 1.89, -1.04], ["N", 0.61, -1.89, -1.04], ["N", 2.86, 0.0, 0.05], ["Al", 2.3, 0.0, 1.85], ["Al", 2.39, 1.58, -0.87], ["Al", 2.39, -1.58, -0.87], ["Al", -0.11, 1.57, -2.66], ["Al", -0.11, -1.57, -2.66], ["Al", -2.56, 0.0, 1.78], ["Al", -0.11, 3.13, 0.02], ["Al", -0.11, -3.14, 0.02], ["Al", -2.62, 1.54, -0.82], ["Al", -2.62, -1.54, -0.82], ["Al", -0.11, 1.57, 2.75]]}}}, "notes": {"on all the methods": ["Charges from +2 to −2 were calculated, in a supercell of 96 atoms whose images lie 9.8 Å apart. There, at one mean-value k-point, away from Γ, VASP relaxed 49 defect structures with PBEsol, and then, with r²SCAN, the best at each charge that the defect held. A relaxation stops, often at its first step in the second functional, once it is predicted to gain under 4 meV more in the first or 8 meV in the second (16 after its first step), and that gain is counted. One that runs out of steps may have up to 50 meV left. The size correction (after Kumagai and Oba) uses a static permittivity of 8.9 to 9.6 by axis. Of the structures in PBEsol, 16 began from random distortions, at charges of +1, 0, −1 and −2. Where PBEsol left other forms near the best there, the lowest few were relaxed in r²SCAN too. Last, four in PBEsol began from the best structure of a nearby charge. That stage found no clearly lower state that is counted.", "Only the nearest neighbours are listed, so longer bonds may be left out.", "Every value leaves out spin–orbit coupling, which in r²SCAN hardly changes the host's gap.", "The host was relaxed with its symmetry kept. On a coarser k-mesh that both codes took, VASP's gap with the supercell's PAW files differs from our DFT code's in HSE06 by −0.005 eV (−0.1%), and in DD-RSH-CAM by −0.019 eV (−0.3%).", "DD-RSH-CAM's share of exact exchange comes from the electronic permittivity in r²SCAN, and wasn't made self-consistent. Fitted to the screening in the random-phase approximation on r²SCAN's bands, its inverse range is 1.45 Å⁻¹.", "The search can still miss a lower structure. In 91 settled defects of a random sample, twelve further random starting structures at each charge that they held lowered the least energy at some Fermi level by over 0.1 eV in 11, in r²SCAN's first supercell. The median of those falls was 0.4 eV (17% of the gap), and the largest 1.9 eV. Counting unstable charges too, 27 of 424 states fell by over 0.1 eV. This record's values include no such further random structures.", "To scale any error here, 0.1 eV is 2% of this crystal's gap in HSE06. The tests and other runs of ours that the methods' notes cite mostly used earlier builds of the programs."], "on r²SCAN": ["Aligned by the mean electrostatic potential, HSE06's valence-band top lies 0.65 eV below r²SCAN's, and its conduction-band bottom 0.08 eV above r²SCAN's, whose gap is 4.35 eV with the supercell's settings. Unless it is said below, a deep level stays put while those edges move, so its depth changes by that edge's shift.", "With r²SCAN, VASP also relaxed the states that are stable or nearly so in a larger supercell, of 240 atoms whose images lie 14.4 Å apart, and corrected them likewise. That changed their energies by −0.12 eV at +1, −0.13 eV at 0, −0.15 eV at −1, −0.12 eV at −1 with the hole trapped, −0.17 eV at −1 with the hole trapped in another way and −0.35 eV at −2. The results include those changes, while the structures are the first cell's. Any other charge takes the change of the nearest one that was repeated without a trapped carrier. Counting from the valence-band top, the first cell alone gave (0/−1) not settled; (−1/−2) at 1.94 eV. A still larger cell might move (−1/−2) and the formation energy by up to as much again, either way.", "At the level (−1/−2) the hole is localised on a single N (one with 3 Al and 1 Na neighbours). Its energy is taken from the orbital that it empties, in the distorted cell with that orbital filled, since r²SCAN would spread it out, and moves with the valence-band top from r²SCAN to HSE06.", "At a charge of −2, it has 4 N at 2.24 Å, where B had 4 N at 1.63 to 1.71 Å. At a charge of +1, with three unpaired electrons and 67% of the atoms' spin on four N, it has 4 N at 2.24 to 2.27 Å, where B had 4 N at 1.63 to 1.71 Å. At a charge of −1 the defect has the localised hole. 65% of its orbital is on one N, with 6% on another N nearby. The first N's 3 bonds to Al, of 1.80 Å, lengthen by 0.07 Å, and its bond to Na, of 2.24 Å, lengthens by 0.03 Å.", "These energies put the crystal 135 meV per atom above its competing phases of other formulas, so it is taken as level with them, which narrows the chemical potentials' range or fixes them.", "At a charge of −1 the defect can capture an electron from the conduction-band bottom, which frees 3.37 eV. The atoms then move, by 1.0 amu^½ Å in mass-weighted distance, and give 0.73 eV to phonons, so the emission peaks at 2.64 eV. That relaxation includes its change of +0.03 eV from the first supercell to the larger one in r²SCAN, since that cell changed the two charges' energies unequally. Of the first supercell's 0.70 eV, 0.22 eV is the correction for the cell's size, mostly for the ions' polarisation beyond it. The motion and its forces are only those within the cell. By the forces that set off that motion, the phonons' mean energy is 84 meV, and so the Huang–Rhys factor is 8.7. That makes the band 0.58 eV wide at half its height in the cold, and 0.60 eV at 300 K. The two states' parabolas cross 2.4 eV up, which is the classical barrier to capture without light. Any error in HSE06's gap passes into these energies. Stiff modes rule the phonons' mean energy, so the Huang–Rhys factor is a lower bound. The electron is taken from its band's edge, though by this method it first traps itself in this crystal, by perhaps 0.32 eV, which would lower the zero-phonon line by as much. In our tests of an earlier version of this method in GaN, emission peaks were 0.15 to 0.9 eV too low, or 4 to 26% of its gap.", "The energy at a charge of +1 turns on whether one of its orbitals shifts with a band edge from r²SCAN to HSE06, so neither that nor its levels are settled. Whether a charge more positive than −1 is stable isn't known, since that turns on an energy that this method can't give.", "These numbers aren't settled, and are only for information. Counted from the valence-band top, the runs put the level (+1/−1) at 0.86 eV.", "N₂ is taken as no richer than at 1000 K and 1 bar, and all else is at 0 K. With the Fermi level less than 2.62 eV below the conduction-band bottom its energy is below zero, so it would form until it had pushed the Fermi level back. No growth is in equilibrium with so unstable a crystal. ", "The supercell's shape and volume were held, and the strain around this Na reaches its images, so the formation energies may be too high or too low.", "HSE06 often makes so wide a gap too narrow, by a few tenths of an eV or, in the widest, by over 2 eV, so levels may lie further from one edge or both than is given, and one just inside the true gap may be missed. The edges' error also passes into the formation energies of charged states, and of those with a shallow or localised carrier.", "The chemical potentials rest on energies at 0 K in r²SCAN, by our DFT code, of the elements, the host and any competing phases, each relaxed within its symmetry and searched for lower magnetic states in small cells. Those phases were picked from lists of known and predicted crystals by earlier calculations and learned potentials' estimates, so one may have been missed. Unmeasured cells that seem to be only the host with a little of the guest weren't counted."], "on HSE06": ["Our DFT code then relaxed the perfect cell and six of the defect's structures in HSE06, on the same lattice. The perfect cell's atoms moved by up to 0.01 Å, which gained 0.01 eV, and the defect's structures were given the same moves beforehand. The valence-band top and the gap of 5.04 eV are HSE06's by our DFT code for the crystal's own cell, whose atoms were relaxed likewise, but on a k-mesh and with its symmetry kept. That narrowed the gap by 0.04 eV.", "At each structure's end our DFT code searched for a lower electronic state, with the net spin free. The atoms were held in that search, so it can miss a state that is lower only once they have moved. For the states that count it found none more than 0.03 eV lower.", "With r²SCAN, VASP also relaxed the states that are stable or nearly so in a larger supercell, of 240 atoms whose images lie 14.4 Å apart, and corrected them likewise. That changed their energies by −0.12 eV at +1, −0.13 eV at 0, −0.12 eV at −1 and −0.35 eV at −2. HSE06 wasn't run in that cell, and its energies at those charges are given the same changes. A still larger cell might move a level by up to as much again, either way. Any other charge takes the change of the nearest one that was repeated without a trapped carrier. Where its own hole is spread and not trapped, that state takes the change of the one without it.", "As the Fermi level rises through the gap, the defect's charge goes from +1 to 0, then −1, then −2. (+1/0) lies 0.53 eV above the valence-band top and 4.51 eV below the conduction-band bottom. (0/−1) lies 0.84 eV above the valence-band top and 4.21 eV below the conduction-band bottom. (−1/−2) lies 1.28 eV above the valence-band top and 3.77 eV below the conduction-band bottom.", "Counting from the valence-band top, the study from r²SCAN's energies, in HSE06's gap of 5.08 eV on r²SCAN's structure, has (+1/−1) unsettled at 0.86 eV; (−1/−2) at 1.72 eV. That study's energy at a charge of −1 isn't plain r²SCAN's, whose self-interaction tends to spread a carrier. The trapped hole's energy is taken from its orbital, as calculated in the same structure without that carrier. Not all of that study's levels are settled.", "At a charge of −2, it has 4 N at 2.25 Å, where B had 4 N at 1.63 to 1.71 Å. At a charge of −1, with one unpaired electron and 62% of the atoms' spin on one N, it has 4 N at 2.22 to 2.30 Å, where B had 4 N at 1.63 to 1.71 Å. At a charge of 0, with two unpaired electrons and 62% of the atoms' spin on two N, it has 4 N at 2.21 to 2.30 Å, where B had 4 N at 1.63 to 1.71 Å. At a charge of +1, with three unpaired electrons and 63% of the atoms' spin on three N, it has 4 N at 2.26 Å, where B had 4 N at 1.63 to 1.71 Å.", "The defect's own relaxation in HSE06 gained 0.05 eV at +2, 0.05 eV at +1, 0.16 eV at 0, 0.01 eV at −1 and 0.01 eV at −2. With self-interaction taken out, the study in r²SCAN traps a hole 1.72 eV from the valence-band top, at a charge of −1. Methods can differ by half an eV or more on such a carrier, even on one structure.", "At a charge of −1 the defect can capture an electron from the conduction-band bottom, which frees 3.77 eV. The atoms then move, by 1.0 amu^½ Å in mass-weighted distance, and give 0.81 eV to phonons, so the emission peaks at 2.96 eV. That relaxation includes its change of +0.03 eV from the first supercell to the larger one in r²SCAN, since that cell changed the two charges' energies unequally. Of the first supercell's 0.78 eV, 0.23 eV is the correction for the cell's size, mostly for the ions' polarisation beyond it. The motion and its forces are only those within the cell. By the forces that set off that motion, the phonons' mean energy is 82 meV, and so the Huang–Rhys factor is 9.8. That makes the band 0.61 eV wide at half its height in the cold, and 0.63 eV at 300 K. The two states' parabolas cross 2.7 eV up, which is the classical barrier to capture without light. Any error in HSE06's gap passes into these energies. Stiff modes rule the phonons' mean energy, so the Huang–Rhys factor is a lower bound. This hybrid's light, as it's calculated here, wasn't checked against measurement.", "HSE06 often makes so wide a gap too narrow, by a few tenths of an eV or, in the widest, by over 2 eV, so levels may lie further from one edge or both than is given, and one just inside the true gap may be missed.", "The search can miss holes that are trapped on separate anions, and the hybrid was given a further start for them only where its notes say so, on one choice of atoms. So a state with several holes may lie lower than any here, by some tenths of an eV or more, which would move or add levels on the valence band's side."], "on DD-RSH-CAM": ["Our DFT code then relaxed the perfect cell and seven of the defect's structures in DD-RSH-CAM, on the same lattice. The perfect cell's atoms hardly moved. The valence-band top and the gap of 5.89 eV are DD-RSH-CAM's by our DFT code for the crystal's own cell, whose atoms were relaxed likewise, but on a k-mesh and with its symmetry kept. That hardly changed the gap. DD-RSH-CAM's share of exact exchange falls from 100% at short range to 23% at long range, which is the inverse of the crystal's electronic permittivity, and is half way between at 0.3 Å.", "At each structure's end our DFT code searched for a lower electronic state, with the net spin free. The atoms were held in that search, so it can miss a state that is lower only once they have moved. For the states that count it found none more than 0.03 eV lower.", "With r²SCAN, VASP also relaxed the states that are stable or nearly so in a larger supercell, of 240 atoms whose images lie 14.4 Å apart, and corrected them likewise. That changed their energies by −0.12 eV at +1, −0.13 eV at 0, −0.12 eV at −1 and −0.35 eV at −2. DD-RSH-CAM wasn't run in that cell, and its energies at those charges are given the same changes. A still larger cell might move a level by up to as much again, either way. Any other charge takes the change of the nearest one that was repeated without a trapped carrier. Where its own hole is spread and not trapped, that state takes the change of the one without it.", "Counting from the valence-band top, the study from r²SCAN's energies, in HSE06's gap of 5.1 eV, has (+1/−1) unsettled at 0.86 eV; (−1/−2) at 1.72 eV. That puts (−1/−2) 3.37 eV below HSE06's conduction-band bottom. That study's energy at a charge of −1 isn't plain r²SCAN's, whose self-interaction tends to spread a carrier. The trapped hole's energy is taken from its orbital, as calculated in the same structure without that carrier. Not all of that study's levels are settled.", "At a charge of −2, it has 4 N at 2.25 Å, where B had 4 N at 1.63 to 1.71 Å. At a charge of −1, with one unpaired electron and 68% of the atoms' spin on one N, it has 4 N at 2.22 to 2.32 Å, where B had 4 N at 1.63 to 1.71 Å. At a charge of 0, with two unpaired electrons and 69% of the atoms' spin on two N, it has 4 N at 2.21 to 2.32 Å, where B had 4 N at 1.63 to 1.71 Å. At a charge of +1, with three unpaired electrons and 69% of the atoms' spin on three N, it has 4 N at 2.24 to 2.27 Å, where B had 4 N at 1.63 to 1.71 Å.", "The defect's own relaxation in DD-RSH-CAM gained 0.11 eV at +2, 0.15 eV at +1, 0.29 eV at 0, 0.02 eV at −1 and 0.02 eV at −2. With self-interaction taken out, the study in r²SCAN traps a hole 1.72 eV from the valence-band top, at a charge of −1. Methods can differ by half an eV or more on such a carrier, even on one structure.", "At a charge of −1 the defect can capture an electron from the conduction-band bottom, which frees 3.97 eV. The atoms then move, by 1.1 amu^½ Å in mass-weighted distance, and give 0.88 eV to phonons, so the emission peaks at 3.10 eV. That relaxation includes its change of +0.03 eV from the first supercell to the larger one in r²SCAN, since that cell changed the two charges' energies unequally. Of the first supercell's 0.85 eV, 0.23 eV is the correction for the cell's size, mostly for the ions' polarisation beyond it. The motion and its forces are only those within the cell. By the forces that set off that motion, the phonons' mean energy is 83 meV, and so the Huang–Rhys factor is 11. That makes the band 0.63 eV wide at half its height in the cold, and 0.66 eV at 300 K. The two states' parabolas cross 2.7 eV up, which is the classical barrier to capture without light. Any error in DD-RSH-CAM's gap passes into these energies. Stiff modes rule the phonons' mean energy, so the Huang–Rhys factor is a lower bound. This hybrid's light, as it's calculated here, wasn't checked against measurement.", "The search can miss holes that are trapped on separate anions, and the hybrid was given a further start for them only where its notes say so, on one choice of atoms. So a state with several holes may lie lower than any here, by some tenths of an eV or more, which would move or add levels on the valence band's side."]}, "run_times": ["HSE06 single point, with a search for lower states, in our DFT code, 2 runs (96 atoms): 156 to 228 s each on 8 vCPUs (AMD EPYC, Intel Xeon).", "HSE06 relaxation, with a search for lower states, in our DFT code, 7 runs (96 atoms): 151 to 2,125 s each on 8 vCPUs (AMD EPYC, Intel Xeon).", "HSE06 band edges of the host in our DFT code (16 atoms): 18 s on 16 vCPUs (AMD EPYC).", "HSE06 relaxation of the host's own cell in our DFT code (16 atoms): 50 s on 8 vCPUs (AMD EPYC).", "HSE06 band edges of the host in our DFT code (16 atoms): 128 s on 8 vCPUs (Intel Xeon).", "DD-RSH-CAM single point, with a search for lower states, in our DFT code, 2 runs (96 atoms): 175 to 243 s each on 8 vCPUs (AMD EPYC, Intel Xeon).", "DD-RSH-CAM relaxation, with a search for lower states, in our DFT code, 8 runs (96 atoms): 151 to 3,510 s each on 8 vCPUs (AMD EPYC, Intel Xeon).", "DD-RSH-CAM band edges of the host in our DFT code (16 atoms): 27 s on 16 vCPUs (AMD EPYC).", "DD-RSH-CAM relaxation of the host's own cell in our DFT code (16 atoms): 93 s on 8 vCPUs (AMD EPYC).", "DD-RSH-CAM band edges of the host in our DFT code (16 atoms): 83 s on 8 vCPUs (AMD EPYC).", "HSE06 single point of a reference in our DFT code, 2 runs (1 to 12 atoms): 16 to 19 s each on 8 vCPUs (AMD EPYC).", "r²SCAN single point, with a search for lower states, in our DFT code, 4 runs (96 atoms): 30 to 144 s each on 8 vCPUs (AMD EPYC, Intel Xeon).", "r²SCAN single point of a reference in our DFT code, 2 runs (1 to 12 atoms): 2 to 3 s each on 8 vCPUs (AMD EPYC)."]}